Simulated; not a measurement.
{"formula": "LaS", "space_group": "Fm-3m", "property": "Bader charges", "method": {"name": "r²SCAN+rVV10, with Bader's analysis of the density", "program": "our DFT code", "known_error": "In our tests on over 100 crystals, our DFT code's and VASP's mean charges of an element differed by 0.01 e in the median, and by about 0.3 e at most, in perchlorates, where our DFT code's match a calculation with all the electrons."}, "notes": ["A Bader charge is not an oxidation state: in a salt it's usually smaller, and in an alloy it also counts how the atoms share the space.", "Our own script averages the atoms' charges, and gives any maximum of the density on a bond between two like atoms of a non-metal or metalloid to those atoms.", "Electrons between the atoms, as in an electride, count as an atom's unless the density has a maximum there."], "values": {"mean_charges_e": {"La": 1.58, "S": -1.58}, "mean_basin_volumes_Å3": {"La": 22.6, "S": 27.9}}, "structure": {"cell": {"a": 5.866}, "sites": [["La", "4a", 0, 0, 0], ["S", "4b", 0.5, 0.5, 0.5]], "relaxed_in": "r²SCAN+rVV10", "starting_structure": "a measured one from the Crystallography Open Database"}, "ground_state": {"method": "r²SCAN+rVV10", "program": "our DFT code", "energy_above_hull_meV_per_atom": 0, "magnetic_order": "none"}, "run_times": {"this_property": ["Our DFT code, r²SCAN+rVV10 single point with Bader charges (2 atoms, 16×16×16 k-mesh): 7 s on 4 vCPUs (AMD EPYC)."]}}